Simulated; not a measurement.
{"formula": "Nb2O5", "space_group": "C2/c", "property": "a dopant's or impurity's charge states, levels and formation energy", "of": {"defect": "Au on Nb's site"}, "series": ["Guests on Nb's site in Nb2O5 (C2/c)", "Au on Nb's site in different crystals"], "results": {"r²SCAN": {"method": {"name": "r²SCAN supercell at one k-point, searched from several starting structures in PBEsol, corrected for its size, and set against HSE06's band edges, with the energies of the states that are stable or nearly so from a larger supercell of 168 atoms", "program": "VASP 6.6.1 for the supercells and the alignment of the band edges, and our DFT code for the host's permittivities, gap in HSE06 and competing phases, with our own scripts for the search, the relaxations and the size correction", "known_error": "As it's run here, against 33 measured levels of 4d and 5d metals on a site (21 in Si or Ge), this method was 0.18 eV off on average, or 14% of the gap (35% at worst), and mostly too high, where guessing mid-gap is 26% off. Any that it didn't find in the gap (5) count as at its edge. That passed our mark. The tests of the method as it's run here weren't blind: the calculation, and our rules for which values count, were refined after results on those cases had been seen, though nothing was fitted to them. Formation energies were checked only for 8 interstitial 3d metals in Si, and were 0.43 eV (16%) from measured ones on average, and mostly too low.", "formation_energies": "They are VASP's, all raised by 0.56 eV, which is our DFT code's difference from it on single points at a charge of 0, each with its own elements. That is because VASP's PAW files here are lighter. At a charge of −4 the shifted energy still lies about 0.32 eV above our DFT code's. The codes' difference can change with the guest's valence and bonds, so at another charge most of that shift may not apply."}, "values": {"host_band_gap_in_HSE06_eV": 4.06, "stable_charges": [3, 0, -2, -3, -4], "further_charges_may_be_stable": true, "transition_levels": [{"charges": "+3/0", "above_valence_band_eV": 1.19, "below_conduction_band_eV": 2.87}, {"charges": "0/-2", "above_valence_band_eV": 2.25, "below_conduction_band_eV": 1.82}, {"charges": "-2/-3", "above_valence_band_eV": 3.06, "below_conduction_band_eV": 1.0}, {"charges": "-3/-4", "above_valence_band_eV": 3.23, "below_conduction_band_eV": 0.83}], "formation_energy_with_fermi_level_at_valence_band_top_eV": {"+3": 0.87, "+2": 2.13, "+1": 3.29, "0": 4.43, "-1": 6.69, "-2": 8.92, "-3": 11.98, "-4": 15.21}, "formation_energy_with_fermi_level_in_mid_gap_eV": 4.43, "growth_for_these_energies": {"favours_the_defect": "most", "chemical_potentials_from_elements_at_0_K_eV": {"Au": 0.0, "Nb": -7.36}, "in_equilibrium_with": ["elemental Au", "O₂ gas at 1000 K and 1 bar"]}, "unpaired_electrons": {"+3": 1, "0": 0, "-2": 0, "-3": 1, "-4": 0}, "capture_of_a_carrier": {"charge_before": -2, "captures": "hole", "zero_phonon_line_eV": 2.23, "relaxation_energy_eV": 0.86, "mean_phonon_energy_meV": 64, "huang_rhys_factor": 13.4, "classical_barrier_to_nonradiative_capture_eV": 0.54, "emission_peak_if_radiative_eV": 1.37, "emission_width_at_300_K_eV": 0.6}}, "bader_charges": {"method": "Bader's partition of r²SCAN's density in our DFT code, on VASP's structures and spins, in units of e. They are usually much smaller than formal charges.", "by_the_cell's_charge": {"+4": {"guest": 1.83, "atom_that_it_replaces": 2.88, "nearest_neighbours": [{"element": "O", "count": 6, "mean_charge": -0.78, "in_the_perfect_crystal": -1.17}]}, "+3": {"guest": 1.8, "atom_that_it_replaces": 2.88, "nearest_neighbours": [{"element": "O", "count": 6, "mean_charge": -0.86, "in_the_perfect_crystal": -1.17}]}, "0": {"guest": 1.85, "atom_that_it_replaces": 2.88, "nearest_neighbours": [{"element": "O", "count": 6, "mean_charge": -1.0, "in_the_perfect_crystal": -1.17}]}, "−2": {"guest": 1.39, "atom_that_it_replaces": 2.88, "nearest_neighbours": [{"element": "O", "count": 4, "mean_charge": -1.04, "in_the_perfect_crystal": -1.16}]}, "−3": {"guest": 1.14, "atom_that_it_replaces": 2.88, "nearest_neighbours": [{"element": "O", "count": 6, "mean_charge": -1.07, "in_the_perfect_crystal": -1.17}]}, "−4": {"guest": 0.66, "atom_that_it_replaces": 2.88, "nearest_neighbours": [{"element": "O", "count": 3, "mean_charge": -1.05, "in_the_perfect_crystal": -1.15}]}}}, "second_code": {"method": "Our DFT code repeated the stable states in r²SCAN as single points on VASP's structures and spins, with its own PAW files and its own energies of the elements. It then searched each for a lower electronic state, with the spin free and the atoms held. The structures, the band edges, any change in a larger supercell and any hydrogen-like estimate are taken from the first calculation, so those aren't checked.", "levels_above_valence_band": {"(+3/0)": {"VASP_eV": 1.19, "dft_eV": 1.17, "difference_as_percent_of_the_gap": -0.5}, "(0/−2)": {"VASP_eV": 2.25, "dft_eV": 2.13, "difference_as_percent_of_the_gap": -2.8}, "(−2/−3)": {"VASP_eV": 3.06, "dft_eV": 3.0, "difference_as_percent_of_the_gap": -1.4}, "(−3/−4)": {"VASP_eV": 3.23, "dft_eV": 3.19, "difference_as_percent_of_the_gap": -0.8}}, "formation_energy_from_the_elements_in_mid_gap": {"dft_eV": 11.79, "difference_as_percent": 5.0}, "search_by_charge": {"+4": "It found no state more than 0.05 eV lower.", "+3": "It found no state more than 0.05 eV lower.", "0": "It found no state more than 0.05 eV lower.", "−2": "It found no state more than 0.05 eV lower.", "−3": "It found no state more than 0.05 eV lower.", "−4": "It found no state more than 0.05 eV lower."}}, "g0w0": {"method": "Our DFT code ran G₀W₀ from r²SCAN, without spin–orbit coupling, on the host's own cell, with a k-mesh of 3×3×3, and on the defect's closed shells, with the supercell's 70 sites and one k-point. A closed shell's quasiparticle gives the level with the atoms held, and our own code corrects that for the cell's size, taking its charge as a point. VASP's energy of the relaxation that follows is added where an electron leaves, and subtracted where one arrives. A level that takes several electrons at once is the mean of its steps. These levels weren't converged in the cell's size or checked against measurements, and a d or f level can depend strongly on the functional from which G₀W₀ starts.", "host's_gap_eV": 4.08, "levels": {"(+3/0)": {"r²SCAN's_level_as_percent_of_HSE06's_gap": 29, "G₀W₀'s_level_above_its_valence_band_eV": 0.93, "as_percent_of_its_gap": 23, "steps": [{"from_charge": 2, "to_charge": 3, "G₀W₀'s_level_with_the_atoms_held_eV": 0.33, "r²SCAN's_relaxation_energy_eV": 1.02, "change_in_a_larger_supercell_eV": -0.24}, {"from_charge": 2, "to_charge": 1, "G₀W₀'s_level_with_the_atoms_held_eV": 2.48, "r²SCAN's_relaxation_energy_eV": 1.41, "change_in_a_larger_supercell_eV": -0.14}, {"from_charge": 0, "to_charge": 1, "G₀W₀'s_level_with_the_atoms_held_eV": 0.06, "r²SCAN's_relaxation_energy_eV": 0.72, "change_in_a_larger_supercell_eV": -0.04}]}, "(0/−2)": {"r²SCAN's_level_as_percent_of_HSE06's_gap": 55, "G₀W₀'s_level_above_its_valence_band_eV": 2.0, "as_percent_of_its_gap": 49, "steps": [{"from_charge": 0, "to_charge": -1, "G₀W₀'s_level_with_the_atoms_held_eV": 2.94, "r²SCAN's_relaxation_energy_eV": 0.86, "change_in_a_larger_supercell_eV": 0.03}, {"from_charge": -2, "to_charge": -1, "G₀W₀'s_level_with_the_atoms_held_eV": 0.99, "r²SCAN's_relaxation_energy_eV": 0.86, "change_in_a_larger_supercell_eV": 0.04}]}, "(−2/−3)": {"r²SCAN's_level_as_percent_of_HSE06's_gap": 75, "G₀W₀'s_level_above_its_valence_band_eV": 3.03, "as_percent_of_its_gap": 74, "steps": [{"from_charge": -2, "to_charge": -3, "G₀W₀'s_level_with_the_atoms_held_eV": 3.74, "r²SCAN's_relaxation_energy_eV": 0.79, "change_in_a_larger_supercell_eV": 0.08}]}, "(−3/−4)": {"r²SCAN's_level_as_percent_of_HSE06's_gap": 79, "G₀W₀'s_level_above_its_valence_band_eV": 3.03, "as_percent_of_its_gap": 74, "steps": [{"from_charge": -4, "to_charge": -3, "G₀W₀'s_level_with_the_atoms_held_eV": 1.62, "r²SCAN's_relaxation_energy_eV": 1.28, "change_in_a_larger_supercell_eV": 0.12}]}}}}, "HSE06": {"method": {"name": "HSE06 supercell at one k-point, with the atoms relaxed from where r²SCAN left them after a search in PBEsol, and corrected for its size, with r²SCAN's changes of energy in a larger supercell of 168 atoms", "program": "Our DFT code, after the semilocal runs in VASP 6.6.1, with our own scripts for the search, the relaxations and the size correction", "known_error": "As it's run here, against 33 measured levels of 4d and 5d metals on a site (21 in Si or Ge), this method was 0.12 eV off on average, or 10% of the gap (32% at worst), and mostly too high, where guessing mid-gap is 26% off. Any that it didn't find in the gap (6) count as at its edge. That passed our mark. The tests of the method as it's run here weren't blind: the calculation, and our rules for which values count, were refined after results on those cases had been seen, though nothing was fitted to them."}, "values": {"host_band_gap_eV": 4.08, "stable_charges": [3, 2, 0, -2, -3, -4], "further_charges_may_be_stable": true, "transition_levels": [{"charges": "+3/+2", "above_valence_band_eV": 1.18, "below_conduction_band_eV": 2.9}, {"charges": "+2/0", "above_valence_band_eV": 1.26, "below_conduction_band_eV": 2.82}, {"charges": "0/-2", "above_valence_band_eV": 1.91, "below_conduction_band_eV": 2.18}, {"charges": "-2/-3", "above_valence_band_eV": 2.93, "below_conduction_band_eV": 1.15}, {"charges": "-3/-4", "above_valence_band_eV": 3.18, "below_conduction_band_eV": 0.91}]}}, "DD-RSH-CAM": {"method": {"name": "DD-RSH-CAM supercell at one k-point, with the atoms relaxed from where r²SCAN left them after a search in PBEsol, and corrected for its size, with r²SCAN's changes of energy in a larger supercell of 168 atoms", "program": "Our DFT code, after the semilocal runs in VASP 6.6.1, with our own scripts for the search, the relaxations and the size correction", "known_error": "As it's run here, against 31 measured levels of 4d and 5d metals on a site (21 in Si or Ge), this method was 0.17 eV off on average, or 13% of the gap (32% at worst), and mostly too high, where guessing mid-gap is 25% off. Any that it didn't find in the gap (6) count as at its edge. That passed our mark. It gave no value for 2 more. The tests of the method as it's run here weren't blind: the calculation, and our rules for which values count, were refined after results on those cases had been seen, though nothing was fitted to them."}, "values": {"host_band_gap_eV": 4.82, "stable_charges": [3, 2, 0, -2, -3, -4], "further_charges_may_be_stable": true, "transition_levels": [{"charges": "+3/+2", "above_valence_band_eV": 1.52, "below_conduction_band_eV": 3.3}, {"charges": "+2/0", "above_valence_band_eV": 2.01, "below_conduction_band_eV": 2.81}, {"charges": "0/-2", "above_valence_band_eV": 2.2, "below_conduction_band_eV": 2.62}, {"charges": "-2/-3", "above_valence_band_eV": 3.16, "below_conduction_band_eV": 1.66}, {"charges": "-3/-4", "above_valence_band_eV": 3.75, "below_conduction_band_eV": 1.07}]}}}, "formation_energy_from_the_elements_in_mid_gap": {"about": "The guest comes from its element at 0 K, and any atom that it replaces returns to its own, so no compound limits their chemical potentials. The Fermi level is in the middle of HSE06's gap, and each method has its own lowest charge there. The elements have r²SCAN's structures and magnetic orders in each method, but for weak moments and moves worth under 0.05 eV, and any change that r²SCAN found in a larger supercell is added in each. Unless it's noted otherwise, the r²SCAN and rev-vdW-DF2 values are VASP's, shifted by our DFT code's difference from it on single points in r²SCAN. The HSE06 value comes from the same code and supercells as its levels, with no dispersion forces. The rev-vdW-DF2 value comes from single points in VASP on r²SCAN's structures and spins, at each charge within 0.5 eV of the lowest in r²SCAN. HSE06's and rev-vdW-DF2's formation energies haven't been checked against measurements. The charge in mid-gap is 0 in r²SCAN, −2 in HSE06, 0 in rev-vdW-DF2. HSE06's value rests on elemental Nb, and a hybrid is poorly suited to a metal with partly filled d bands. The shift of VASP's values is 0.56 eV upwards.", "r²SCAN": {"program": "VASP, shifted towards our DFT code", "charge": 0, "energy_eV": 11.79}, "HSE06": {"program": "our DFT code", "charge": -2, "energy_eV": 12.12, "by_charge_with_fermi_level_at_valence_band_top_eV": {"+3": 8.69, "+2": 9.87, "0": 12.39, "−2": 16.2, "−3": 19.13, "−4": 22.3}}, "rev-vdW-DF2": {"program": "VASP, shifted towards our DFT code", "charge": 0, "energy_eV": 11.21}, "agreement": {"on_the_sign": "they agree", "spread_eV": 0.91, "spread_as_percent_of_the_mean_size": 8}}, "explaining_quantities": {"about": "These are for the first supercell, and the charges that came out stable, except those whose energy is only an estimate. Each functional relaxes from the last one's structure, and stops once it's predicted to gain under 8 meV more (16 in r²SCAN, after its first step), so distances may be a few hundredths of an Å off its own minimum, or still the last one's. One k-point can split bonds that should be equal, by as much as 6% for a soft centre in a narrow gap, and so a splitting of that size doesn't show a real distortion. A guest's move off its site may be false too. Orbitals are Kohn–Sham ones at the supercell's one k-point, which misses the band edges, and count from that functional's own valence-band top with no correction for the cell's charge, so they aren't transition levels. The nearest atoms needn't all be bonded.", "host_band_edges_on_r²SCAN's_structure_with_the_mean_potentials_aligned": {"r²SCAN": {"valence_band_top_eV": 0.0, "conduction_band_bottom_eV": 3.01}, "HSE06": {"valence_band_top_eV": -0.7, "conduction_band_bottom_eV": 3.36}}, "host_static_permittivity_in_r²SCAN_principal_values": [17.1, 30.3, 58.0], "r²SCAN": {"moments_and_shares": "within VASP's atomic spheres", "nearest_atoms_of_the_replaced_atom_Å": {"O": [1.82, 1.93, 1.96, 2.06, 2.13, 2.23]}, "by_charge": {"+4": {"is_settled": false, "nearest_atoms_Å": {"O": [1.91, 1.96, 1.99, 2.02, 2.02, 2.12]}, "guest_off_its_site_Å": 0.34, "largest_move_of_a_host_atom_Å": 0.88, "the_cell's_moment_μB": 2, "moment_on_the_guest_μB": 0.04, "highest_filled_orbital": {"eV": -0.03, "percent_on_the_guest": 1}, "lowest_empty_orbital": {"eV": 0.8, "percent_on_the_guest": 8}}, "+3": {"nearest_atoms_Å": {"O": [1.96, 1.96, 1.98, 2.02, 2.04, 2.11]}, "guest_off_its_site_Å": 0.31, "largest_move_of_a_host_atom_Å": 0.88, "the_cell's_moment_μB": 1, "moment_on_the_guest_μB": 0.0, "highest_filled_orbital": {"eV": 0.11, "percent_on_the_guest": 9}, "lowest_empty_orbital": {"eV": 1.19, "percent_on_the_guest": 8}}, "0": {"no_atom_moved_in_this_functional": true, "nearest_atoms_Å": {"O": [1.96, 1.97, 1.98, 2.0, 2.01, 2.03]}, "guest_off_its_site_Å": 0.22, "largest_move_of_a_host_atom_Å": 0.17, "the_cell's_moment_μB": 0, "highest_filled_orbital": {"eV": 0.02, "percent_on_the_guest": 10}, "lowest_empty_orbital": {"eV": 1.91, "percent_on_the_guest": 36}}, "-2": {"nearest_atoms_Å": {"O": [1.96, 2.0, 2.01, 2.05, 2.41, 2.42]}, "guest_off_its_site_Å": 0.17, "largest_move_of_a_host_atom_Å": 0.44, "the_cell's_moment_μB": 0, "highest_filled_orbital": {"eV": 0.97, "percent_on_the_guest": 43}, "lowest_empty_orbital": {"eV": 2.45, "percent_on_the_guest": 37}}, "-3": {"nearest_atoms_Å": {"O": [2.06, 2.11, 2.11, 2.2, 2.34, 2.42]}, "guest_off_its_site_Å": 0.11, "largest_move_of_a_host_atom_Å": 0.43, "the_cell's_moment_μB": 1, "moment_on_the_guest_μB": 0.52, "highest_filled_orbital": {"eV": 1.75, "percent_on_the_guest": 45}, "lowest_empty_orbital": {"eV": 2.64, "percent_on_the_guest": 43}}, "-4": {"nearest_atoms_Å": {"O": [1.96, 1.98, 2.39, 2.56, 2.77], "Nb": [2.68]}, "guest_off_its_site_Å": 0.94, "largest_move_of_a_host_atom_Å": 0.86, "the_cell's_moment_μB": 0, "highest_filled_orbital": {"eV": 1.35, "percent_on_the_guest": 54}, "lowest_empty_orbital": {"eV": 3.07, "percent_on_the_guest": 0}}}}, "HSE06": {"moments_and_shares": "Hirshfeld's and Voronoi's, in our DFT code", "nearest_atoms_of_the_replaced_atom_Å": {"O": [1.78, 1.91, 1.94, 2.07, 2.12]}, "by_charge": {"+4": {"is_settled": false, "nearest_atoms_Å": {"O": [1.9, 1.95, 1.97, 2.01, 2.01, 2.09]}, "guest_off_its_site_Å": 0.39, "largest_move_of_a_host_atom_Å": 0.92, "the_cell's_moment_μB": 2, "moment_on_the_guest_μB": 0.05, "highest_filled_orbital": {"eV": -0.08, "percent_on_the_guest": 0}, "lowest_empty_orbital": {"eV": 2.34, "percent_on_the_guest": 4}}, "+3": {"nearest_atoms_Å": {"O": [1.94, 1.95, 1.96, 2.01, 2.04, 2.1]}, "guest_off_its_site_Å": 0.33, "largest_move_of_a_host_atom_Å": 0.97, "the_cell's_moment_μB": 1, "moment_on_the_guest_μB": 0.0, "highest_filled_orbital": {"eV": 0.01, "percent_on_the_guest": 6}, "lowest_empty_orbital": {"eV": 2.74, "percent_on_the_guest": 29}}, "+2": {"nearest_atoms_Å": {"O": [1.96, 1.98, 2.01, 2.04, 2.2, 2.32]}, "guest_off_its_site_Å": 0.27, "largest_move_of_a_host_atom_Å": 0.92, "the_cell's_moment_μB": 2, "moment_on_the_guest_μB": 0.37, "highest_filled_orbital": {"eV": 0.55, "percent_on_the_guest": 28}, "lowest_empty_orbital": {"eV": 2.57, "percent_on_the_guest": 33}}, "0": {"nearest_atoms_Å": {"O": [1.95, 1.96, 1.98, 1.98, 2.01, 2.02]}, "guest_off_its_site_Å": 0.23, "largest_move_of_a_host_atom_Å": 0.17, "the_cell's_moment_μB": 0, "highest_filled_orbital": {"eV": -0.06, "percent_on_the_guest": 3}, "lowest_empty_orbital": {"eV": 3.02, "percent_on_the_guest": 33}}, "-2": {"nearest_atoms_Å": {"O": [1.96, 2.0, 2.01, 2.03, 2.45]}, "guest_off_its_site_Å": 0.19, "largest_move_of_a_host_atom_Å": 0.5, "the_cell's_moment_μB": 0, "highest_filled_orbital": {"eV": 0.7, "percent_on_the_guest": 34}, "lowest_empty_orbital": {"eV": 3.63, "percent_on_the_guest": 34}}, "-3": {"nearest_atoms_Å": {"O": [2.07, 2.15, 2.15, 2.21, 2.37, 2.48]}, "guest_off_its_site_Å": 0.12, "largest_move_of_a_host_atom_Å": 0.49, "the_cell's_moment_μB": 1, "moment_on_the_guest_μB": 0.58, "highest_filled_orbital": {"eV": 1.57, "percent_on_the_guest": 42}, "lowest_empty_orbital": {"eV": 3.81, "percent_on_the_guest": 43}}, "-4": {"nearest_atoms_Å": {"O": [1.96, 1.98, 2.5, 2.59], "Nb": [2.72]}, "guest_off_its_site_Å": 0.98, "largest_move_of_a_host_atom_Å": 0.86, "the_cell's_moment_μB": 0, "highest_filled_orbital": {"eV": 1.48, "percent_on_the_guest": 53}, "lowest_empty_orbital": {"eV": 4.22, "percent_on_the_guest": 0}}}}, "DD-RSH-CAM": {"moments_and_shares": "Hirshfeld's and Voronoi's, in our DFT code", "nearest_atoms_of_the_replaced_atom_Å": {"O": [1.77, 1.9, 1.94, 2.06, 2.12]}, "by_charge": {"+4": {"is_settled": false, "nearest_atoms_Å": {"O": [1.88, 1.94, 1.95, 2.0, 2.02, 2.08]}, "guest_off_its_site_Å": 0.4, "largest_move_of_a_host_atom_Å": 0.95, "the_cell's_moment_μB": 2, "moment_on_the_guest_μB": 0.03, "highest_filled_orbital": {"eV": -0.09, "percent_on_the_guest": 0}, "lowest_empty_orbital": {"eV": 3.67, "percent_on_the_guest": 33}}, "+3": {"nearest_atoms_Å": {"O": [1.93, 1.94, 1.95, 2.01, 2.04, 2.1]}, "guest_off_its_site_Å": 0.34, "largest_move_of_a_host_atom_Å": 1.02, "the_cell's_moment_μB": 1, "moment_on_the_guest_μB": 0.0, "highest_filled_orbital": {"eV": -0.04, "percent_on_the_guest": 4}, "lowest_empty_orbital": {"eV": 3.65, "percent_on_the_guest": 33}}, "+2": {"nearest_atoms_Å": {"O": [1.94, 1.97, 2.01, 2.04, 2.2, 2.36]}, "guest_off_its_site_Å": 0.28, "largest_move_of_a_host_atom_Å": 0.98, "the_cell's_moment_μB": 2, "moment_on_the_guest_μB": 0.34, "highest_filled_orbital": {"eV": 0.5, "percent_on_the_guest": 3}, "lowest_empty_orbital": {"eV": 3.45, "percent_on_the_guest": 30}}, "0": {"nearest_atoms_Å": {"O": [1.94, 1.95, 1.97, 1.98, 2.0, 2.02]}, "guest_off_its_site_Å": 0.22, "largest_move_of_a_host_atom_Å": 0.16, "the_cell's_moment_μB": 0, "highest_filled_orbital": {"eV": -0.09, "percent_on_the_guest": 2}, "lowest_empty_orbital": {"eV": 3.83, "percent_on_the_guest": 32}}, "-2": {"nearest_atoms_Å": {"O": [1.95, 1.99, 2.01, 2.02, 2.46]}, "guest_off_its_site_Å": 0.2, "largest_move_of_a_host_atom_Å": 0.51, "the_cell's_moment_μB": 0, "highest_filled_orbital": {"eV": 0.58, "percent_on_the_guest": 31}, "lowest_empty_orbital": {"eV": 4.48, "percent_on_the_guest": 32}}, "-3": {"nearest_atoms_Å": {"O": [2.06, 2.15, 2.15, 2.2, 2.37, 2.49]}, "guest_off_its_site_Å": 0.13, "largest_move_of_a_host_atom_Å": 0.51, "the_cell's_moment_μB": 1, "moment_on_the_guest_μB": 0.61, "highest_filled_orbital": {"eV": 1.29, "percent_on_the_guest": 38}, "lowest_empty_orbital": {"eV": 4.72, "percent_on_the_guest": 40}}, "-4": {"nearest_atoms_Å": {"O": [1.97, 1.98, 2.55, 2.57], "Nb": [2.76]}, "guest_off_its_site_Å": 0.98, "largest_move_of_a_host_atom_Å": 0.86, "the_cell's_moment_μB": 0, "highest_filled_orbital": {"eV": 1.61, "percent_on_the_guest": 54}, "lowest_empty_orbital": {"eV": 5.0, "percent_on_the_guest": 0}}}}}, "structure": {"host": {"relaxed_in": "r²SCAN", "relaxed_by": "our DFT code", "cell": {"a": 12.795, "b": 4.893, "c": 5.577, "beta": 104.55}, "sites": [["Nb", "8f", 0.1403, 0.2423, 0.2512], ["O", "4e", 0, 0.1056, 0.25], ["O", "8f", 0.1099, 0.4453, 0.9734], ["O", "8f", 0.2055, 0.07, 0.6279]], "starting_structure": "a measured one from the Crystallography Open Database"}, "defect_in_r²SCAN": {"supercell_vectors_Å": [[6.397, -7.339, 0.03], [-7.823, -2.446, 5.362], [-4.971, -7.339, -5.421]], "the_16_nearest_atoms_from_the_guest_by_charge_Å": {"+4, not settled": [["O", -0.77, 1.5, 0.89], ["O", -1.74, -0.88, -0.19], ["O", 0.38, -0.83, 1.76], ["O", 0.98, -1.48, -0.96], ["O", 1.78, 0.88, 0.39], ["O", -0.7, 1.02, -1.73], ["O", -1.97, 1.31, -1.59], ["Nb", 2.26, 0.13, 2.43], ["O", 2.91, -1.44, 1.26], ["Nb", -0.73, -2.48, 2.38], ["Nb", -3.52, -0.13, -0.29], ["O", 0.96, 3.25, -1.0], ["O", -0.69, -3.38, 0.81], ["Nb", -0.64, 2.56, 2.46], ["O", 2.34, 1.51, -2.31], ["O", -1.01, -1.59, -3.1]], "+3": [["O", -0.8, 1.53, 0.93], ["O", -1.74, -0.88, -0.2], ["O", 0.37, -0.81, 1.78], ["O", 1.76, 0.92, 0.4], ["O", 0.99, -1.5, -0.96], ["O", -0.7, 1.03, -1.71], ["O", -1.99, 1.33, -1.56], ["Nb", 2.22, 0.17, 2.45], ["O", 2.88, -1.38, 1.28], ["Nb", -0.75, -2.45, 2.4], ["Nb", -3.51, -0.11, -0.27], ["O", -0.71, -3.36, 0.84], ["O", 0.92, 3.29, -0.97], ["O", -1.04, -1.55, -3.08], ["O", 2.32, 1.54, -2.28], ["Nb", -0.67, 2.59, 2.46]], "0": [["O", -0.12, 0.88, -1.75], ["O", -0.83, 1.52, 0.94], ["O", -1.79, -0.8, -0.23], ["O", 1.75, 0.83, 0.48], ["O", 0.91, -1.58, -0.85], ["O", 0.21, -0.84, 1.84], ["Nb", 2.07, 0.05, 2.57], ["O", 2.73, -1.49, 1.37], ["O", 0.92, 3.28, -0.82], ["O", -2.93, 1.49, -1.37], ["Nb", -3.56, -0.09, -0.21], ["O", -1.18, -1.69, -2.94], ["Nb", -0.82, -2.46, 2.52], ["Nb", -0.84, 2.49, 2.53], ["O", 2.46, 1.56, -2.2], ["Nb", 2.69, -2.48, -0.16]], "-2": [["O", -0.09, 0.93, -1.73], ["O", -0.79, 1.56, 0.97], ["O", 0.94, -1.57, -0.82], ["O", 0.23, -0.8, 1.87], ["O", -2.17, -1.06, -0.12], ["O", 2.06, 1.04, 0.73], ["Nb", 2.07, 0.14, 2.6], ["O", 2.73, -1.44, 1.43], ["O", -1.18, -1.58, -2.83], ["O", -2.92, 1.52, -1.31], ["O", 0.94, 3.36, -0.76], ["Nb", -0.78, -2.37, 2.55], ["Nb", -3.61, -0.05, -0.17], ["Nb", 2.69, -2.41, -0.11], ["O", -0.84, -3.38, 1.05], ["O", 2.47, 1.66, -2.12]], "-3": [["O", -0.08, 0.97, -1.82], ["O", -0.79, 1.67, 1.02], ["O", 1.05, -1.64, -0.83], ["O", 0.28, -0.8, 2.03], ["O", -2.1, -1.03, -0.12], ["O", 2.06, 1.03, 0.75], ["Nb", 2.09, 0.13, 2.64], ["O", -1.11, -1.59, -2.81], ["O", 2.79, -1.43, 1.47], ["O", -2.85, 1.54, -1.27], ["Nb", -3.54, -0.02, -0.13], ["O", 0.99, 3.36, -0.74], ["Nb", -0.71, -2.35, 2.6], ["O", -0.75, -3.35, 1.08], ["Nb", 2.74, -2.4, -0.08], ["Nb", 0.67, -2.32, -2.74]], "-4": [["O", -1.35, -1.05, 0.98], ["O", 0.85, 1.28, -1.25], ["O", 1.88, -1.45, -0.3], ["O", 0.03, 2.01, 1.58], ["Nb", -2.64, 0.22, 0.44], ["O", -0.3, -1.43, -2.36], ["O", -2.07, 1.83, -0.72], ["O", 1.09, -0.58, 2.67], ["O", 2.72, 1.19, 1.22], ["Nb", 1.5, -2.09, -2.19], ["O", -3.04, -0.56, -1.57], ["O", 0.11, -3.15, 1.64], ["O", -2.73, 1.24, 1.98], ["Nb", 0.06, -2.09, 3.12], ["Nb", 1.44, 2.69, -2.2], ["Nb", -2.1, -2.14, -2.29]]}}}, "notes": {"on all the methods": ["Charges from +4 to −4 were calculated, in a supercell of 70 atoms whose images lie 9.7 Å apart. There, at one mean-value k-point, away from Γ, VASP relaxed 206 defect structures with PBEsol, and then, with r²SCAN, the best at each charge that the defect held. A relaxation stops, often at its first step in the second functional, once it is predicted to gain under 4 meV more in the first or 8 meV in the second (16 after its first step), and that gain is counted. One that runs out of steps may have up to 50 meV left. The size correction (after Kumagai and Oba) uses a static permittivity of 17 to 58 by axis. Of the structures in PBEsol, 84 began from random distortions, at charges of +4, +3, +2, +1, 0, −1, −2, −3 and −4, and 23 of these came to no usable end. Where PBEsol left other forms near the best there, the lowest few were relaxed in r²SCAN too. Last, ten in PBEsol began from the best structure of a nearby charge. That stage, with its finds carried to nearby charges, lowered the first supercell's own state by 1.50 eV at +4, 1.37 eV at +3 and 0.67 eV at +2. Since the first supercell's size can decide between close structures, one more of them, at a charge of −4, was relaxed in r²SCAN in a larger one too. No clearly lower state came of that.", "No charge more positive than +4 was calculated, though it may reach one, so a level may be missing, and the formation energy too high.", "Only the nearest neighbours are listed, so longer bonds may be left out.", "Every value leaves out spin–orbit coupling, which in r²SCAN hardly changes the host's gap. It is strong in the 5d shell of Au, so any level or spin that involves that shell is less sure.", "The host was relaxed with its symmetry kept. On a coarser k-mesh that both codes took, VASP's gap with the supercell's PAW files differs from our DFT code's in HSE06 by −0.085 eV (−2.1%), and in DD-RSH-CAM by −0.088 eV (−1.8%). The conduction-band bottom is set by our DFT code's gap, so depths below it from VASP's cells would change by as much against VASP's own.", "DD-RSH-CAM's share of exact exchange comes from the electronic permittivity in r²SCAN, and wasn't made self-consistent. Fitted to the screening in the random-phase approximation on r²SCAN's bands, its inverse range is 1.41 Å⁻¹.", "The search can still miss a lower structure. In 91 settled defects of a random sample, twelve further random starting structures at each charge that they held lowered the least energy at some Fermi level by over 0.1 eV in 11, in r²SCAN's first supercell. The median of those falls was 0.4 eV (17% of the gap), and the largest 1.9 eV. Counting unstable charges too, 27 of 424 states fell by over 0.1 eV. This record's values include no such further random structures.", "To scale any error here, 0.1 eV is 2.5% of this crystal's gap in HSE06. The tests and other runs of ours that the methods' notes cite mostly used earlier builds of the programs."], "on r²SCAN": ["Aligned by the mean electrostatic potential, HSE06's valence-band top lies 0.70 eV below r²SCAN's, and its conduction-band bottom 0.35 eV above r²SCAN's, whose gap is 3.01 eV with the supercell's settings. Unless it is said below, a deep level stays put while those edges move, so its depth changes by that edge's shift.", "With r²SCAN, VASP also relaxed the states that are stable or nearly so in a larger supercell, of 168 atoms whose images lie 12.8 Å apart, and corrected them likewise. That changed their energies by +0.64 eV at +4, +0.41 eV at +3, +0.17 eV at +2, +0.03 eV at +1, 0.00 eV at 0, +0.02 eV at −1, +0.06 eV at −2, +0.14 eV at −3 and +0.27 eV at −4. The results include those changes, while the structures and the relaxation that follows a capture are the first cell's. Any other charge takes the change of the nearest one that was repeated. Counting from the valence-band top, the first cell alone gave (+4/+3) at 0.81 eV; (+3/0) at 1.33 eV; (0/−2) at 2.21 eV; (−2/−3) at 2.98 eV; (−3/−4) at 3.11 eV. Not all of that is settled. A still larger cell might move (+4/+3), (+3/0) and (−3/−4) by up to as much again, either way.", "The level (+3/0) takes more than one electron at once, but there the charge +2 lies 0.07 eV higher and +1 lies 0.05 eV higher, so near that a negative U isn't shown. The level (0/−2) takes more than one electron at once, but there the charge −1 lies 0.01 eV higher, so near that a negative U isn't shown.", "At a charge of −2, it has 4 O at 1.96 to 2.05 Å, where Nb had 6 O at 1.80 to 2.22 Å (of which 2 O are now 2.42 Å away). At a charge of −3, with one unpaired electron and 51% of the atoms' spin on one Au, it has 6 O at 2.06 to 2.42 Å, where Nb had 6 O at 1.80 to 2.22 Å. At a charge of 0, it has 6 O at 1.96 to 2.03 Å, where Nb had 6 O at 1.80 to 2.22 Å. At a charge of −4, it has 3 O at 1.96 to 2.39 Å, where Nb had 5 O at 1.80 to 2.13 Å (of which 2 O are now 2.56 to 3.21 Å away), and lies 0.9 Å off the site, and one O atom has moved 0.9 Å away from the defect's site. At a charge of +3, with one unpaired electron and 86% of the atoms' spin on two O, it has 6 O at 1.96 to 2.11 Å, where Nb had 5 O at 1.80 to 2.13 Å, and lies 0.3 Å off the site, and 2 O atoms have moved 0.7 to 0.9 Å off their sites, and two O have formed a bond of 1.34 Å.", "At a charge of −2 the defect can capture a hole from the valence-band top, which frees 2.23 eV. The atoms then move, by 3.6 amu^½ Å in mass-weighted distance, and give 0.86 eV to phonons, so the emission peaks at 1.37 eV. Of that relaxation, 0.22 eV is the correction for the cell's size, mostly for the ions' polarisation beyond it. The motion and its forces are only those within the cell. By the forces that set off that motion, the phonons' mean energy is 64 meV, and so the Huang–Rhys factor is 13. That makes the band 0.55 eV wide at half its height in the cold, and 0.60 eV at 300 K. The two states' parabolas cross 0.54 eV up, which is the classical barrier to capture without light. Any error in HSE06's gap passes into these energies. This capture is at the level (−1/−2), 2.23 eV above the valence-band top and 1.83 eV below the conduction-band bottom. That isn't among the levels above, since the state at a charge of −1 misses being stable by 0.01 eV where it comes nearest. In that state, with one unpaired electron and 41% of the atoms' spin on one Au, it has 6 O at 1.97 to 2.18 Å, where Nb had 6 O at 1.80 to 2.22 Å. Stiff modes rule the phonons' mean energy, so the Huang–Rhys factor is a lower bound. This isn't the light of a transition within Au's own d or f shells, which wasn't calculated. The hole is taken from its band's edge, though by this method it first traps itself in this crystal, by 0.42 eV, which would lower the zero-phonon line by as much. In our tests of an earlier version of this method in GaN, emission peaks were 0.15 to 0.9 eV too low, or 4 to 26% of its gap.", "Where Au has a partly filled d or f shell, its levels are less sure, since r²SCAN misplaces such a shell.", "At a charge of +4 the last hole lies on the host, is repelled by the defect, and is bound by less than the valence-band top moves from r²SCAN to HSE06, so that charge isn't counted. Whether a charge more positive than +3 is stable isn't known, since that turns on an energy that this method can't give.", "These numbers aren't settled, and are only for information. With the Fermi level at the valence-band top, the formation energy came out at 0.29 eV at a charge of +4. Counted from the valence-band top, the runs put the level (+4/+3) at 0.58 eV.", "O₂ is taken as no richer than at 1000 K and 1 bar, and all else is at 0 K. With the Fermi level less than 0.26 eV below the conduction-band bottom its energy is below zero, so it would form until it had pushed the Fermi level back.", "The charge −3 is stable by only 0.08 eV, which is within this method's error, so it may not be stable at all. In such a compound of Nb, HSE06's gap may be too wide as well as too narrow, and the levels' depths err with it. The edges' error also passes into the formation energies of charged states, and of those with a shallow or localised carrier.", "At a charge of +3, some of the holes are in a bond between the host's own O atoms. In r²SCAN the lowest such bond that we found in the perfect crystal, calculated likewise, has its own level (+2/0) 0.82 eV above the valence-band top. To move two of the defect's holes into one far away would cost 0.78 eV at +3.", "The chemical potentials rest on energies at 0 K in r²SCAN, by our DFT code, of the elements, the host and any competing phases, each relaxed within its symmetry and searched for lower magnetic states in small cells. Those phases were picked from lists of known and predicted crystals by earlier calculations and learned potentials' estimates, so one may have been missed. Unmeasured cells that seem to be only the host with a little of the guest weren't counted."], "on HSE06": ["Our DFT code then relaxed the perfect cell and eleven of the defect's structures in HSE06, on the same lattice. The perfect cell's atoms moved by up to 0.11 Å, which gained 1.05 eV, and the defect's structures were given the same moves beforehand. The valence-band top and the gap of 4.08 eV are HSE06's by our DFT code for the crystal's own cell, whose atoms were relaxed likewise, but on a k-mesh and with its symmetry kept. That widened the gap by 0.02 eV.", "A charge of +4 isn't counted, since in r²SCAN the last carrier at +4 lies on the host, and is repelled by the defect.", "At each structure's end our DFT code searched for a lower electronic state, with the net spin free. The atoms were held in that search, so it can miss a state that is lower only once they have moved. For the states that count it found none more than 0.03 eV lower.", "With r²SCAN, VASP also relaxed the states that are stable or nearly so in a larger supercell, of 168 atoms whose images lie 12.8 Å apart, and corrected them likewise. That changed their energies by +0.64 eV at +4, +0.41 eV at +3, +0.17 eV at +2, +0.03 eV at +1, 0.00 eV at 0, +0.02 eV at −1, +0.06 eV at −2, +0.14 eV at −3 and +0.27 eV at −4. HSE06 wasn't run in that cell, and its energies at those charges are given the same changes. A still larger cell might move a level by up to as much again, either way. Any other charge takes the change of the nearest one that was repeated.", "As the Fermi level rises through the gap, the defect's charge seems to go from +4 to +3, then +2, then 0, then −2, then −3, then −4. (+4/+3) isn't settled, and came out 0.56 eV above the valence-band top and 3.52 eV below the conduction-band bottom. (+3/+2) lies 1.18 eV above the valence-band top and 2.90 eV below the conduction-band bottom. (+2/0) lies 1.26 eV above the valence-band top and 2.82 eV below the conduction-band bottom. It takes more than one electron at once (negative U), and there the charge +1 lies 0.16 eV higher. (0/−2) lies 1.91 eV above the valence-band top and 2.18 eV below the conduction-band bottom. It takes more than one electron at once, but there the charge −1 lies 0.09 eV higher, so near that a negative U isn't shown. (−2/−3) lies 2.93 eV above the valence-band top and 1.15 eV below the conduction-band bottom. (−3/−4) lies 3.18 eV above the valence-band top and 0.91 eV below the conduction-band bottom.", "Counting from the valence-band top, the study from r²SCAN's energies, in HSE06's gap of 4.06 eV on r²SCAN's structure, has (+4/+3) at 0.58 eV; (+3/0) at 1.19 eV; (0/−2) at 2.24 eV; (−2/−3) at 3.06 eV; (−3/−4) at 3.23 eV. Not all of that study's levels are settled.", "At a charge of −2, it has 4 O at 1.96 to 2.03 Å, where Nb had 6 O at 1.76 to 2.22 Å (of which 2 O are now 2.46 Å away). At a charge of −3, with one unpaired electron and 57% of the atoms' spin on one Au, it has 6 O at 2.07 to 2.48 Å, where Nb had 6 O at 1.76 to 2.22 Å. At a charge of 0, it has 6 O at 1.95 to 2.02 Å, where Nb had 6 O at 1.76 to 2.22 Å. At a charge of −4, it has 2 O at 1.97 Å, where Nb had 5 O at 1.76 to 2.13 Å (of which 3 O are now 2.50 to 3.31 Å away), and lies 1.0 Å off the site, and one O atom has moved 0.9 Å away from the defect's site. At a charge of +2, with two unpaired electrons and 77% of the atoms' spin on two O and one Au, it has 6 O at 1.96 to 2.32 Å, where Nb had 6 O at 1.76 to 2.22 Å, and lies 0.3 Å off the site, and 2 O atoms have moved 0.8 to 0.9 Å off their sites, and two O have formed a bond of 1.27 Å.", "The defect's own relaxation in HSE06 gained 0.44 eV at +4, 0.44 eV at +3, 0.37 eV at +2, 0.05 eV at +1, 0.04 eV at 0, 0.07 eV at −1, 0.12 eV at −2, 0.17 eV at −3 and 0.26 eV at −4.", "The following capture's numbers are only for information, and aren't settled, since one of its two states isn't counted as stable. At a charge of 0 the defect can capture an electron from the conduction-band bottom, which frees 2.09 eV. The atoms then move, by 1.7 amu^½ Å in mass-weighted distance, and give 1.16 eV to phonons, so the emission peaks at 0.92 eV. Of that relaxation, 0.31 eV is the correction for the cell's size, mostly for the ions' polarisation beyond it. The motion and its forces are only those within the cell. By the forces that set off that motion, the phonons' mean energy is 84 meV, and so the Huang–Rhys factor is 14. That makes the band 0.74 eV wide at half its height in the cold, and 0.77 eV at 300 K. The two states' parabolas cross 0.18 eV up, which is the classical barrier to capture without light. Any error in HSE06's gap passes into these energies. This capture is at the level (0/−1), 1.99 eV above the valence-band top and 2.09 eV below the conduction-band bottom. That isn't among the levels above, since the state at a charge of −1 misses being stable by 0.09 eV where it comes nearest. In that state, with one unpaired electron and 61% of the atoms' spin on one Au and one O, it has 6 O at 1.95 to 2.23 Å, where Nb had 6 O at 1.76 to 2.22 Å.", "Where Au has a partly filled d or f shell, its levels are less sure, since its starting structures and spins come from semilocal functionals, and a hybrid too can misplace such a shell.", "In such a compound of Nb, HSE06's gap may be too wide as well as too narrow, and the levels' depths err with it.", "The search can miss holes that are trapped on separate anions, and the hybrid was given a further start for them only where its notes say so, on one choice of atoms. So a state with several holes may lie lower than any here, by some tenths of an eV or more, which would move or add levels on the valence band's side.", "At a charge of +3 or +2, some of the holes are in a bond between the host's own O atoms. In HSE06 the lowest such bond that we found in the perfect crystal, calculated likewise, has its own level (+2/0) 0.92 eV above the valence-band top. To move two of the defect's holes into one far away would cost 0.77 eV at +3 and 0.69 eV at +2."], "on DD-RSH-CAM": ["Our DFT code then relaxed the perfect cell and eleven of the defect's structures in DD-RSH-CAM, on the same lattice. The perfect cell's atoms moved by up to 0.15 Å, which gained 1.88 eV, and the defect's structures were given the same moves beforehand. The valence-band top and the gap of 4.82 eV are DD-RSH-CAM's by our DFT code for the crystal's own cell, whose atoms were relaxed likewise, but on a k-mesh and with its symmetry kept. That hardly changed the gap. DD-RSH-CAM's share of exact exchange falls from 100% at short range to 18% at long range, which is the inverse of the crystal's electronic permittivity, and is half way between at 0.3 Å. Where a band edge is made of d levels whose shell isn't full, DD-RSH-CAM's gap can be far too wide: by 1 to 3 eV in the monoxides from MnO to NiO (Liu et al., 2020, J. Phys.: Condens. Matter 32, 015502). In our tests it is 0.7 eV too wide in TiO₂, whose shell is empty, and in LiCoO₂, whose cobalt has no moment, it is 6.5 eV where HSE06 gives 4.2.", "A charge of +4 isn't counted, since in r²SCAN the last carrier at +4 lies on the host, and is repelled by the defect.", "At each structure's end our DFT code searched for a lower electronic state, with the net spin free. The atoms were held in that search, so it can miss a state that is lower only once they have moved. For the states that count it found none more than 0.03 eV lower.", "With r²SCAN, VASP also relaxed the states that are stable or nearly so in a larger supercell, of 168 atoms whose images lie 12.8 Å apart, and corrected them likewise. That changed their energies by +0.64 eV at +4, +0.41 eV at +3, +0.17 eV at +2, +0.03 eV at +1, 0.00 eV at 0, +0.02 eV at −1, +0.06 eV at −2, +0.14 eV at −3 and +0.27 eV at −4. DD-RSH-CAM wasn't run in that cell, and its energies at those charges are given the same changes. A still larger cell might move a level by up to as much again, either way. Any other charge takes the change of the nearest one that was repeated.", "As the Fermi level rises through the gap, the defect's charge seems to go from +4 to +3, then +2, then 0, then −2, then −3, then −4. (+4/+3) isn't settled, and came out 1.43 eV above the valence-band top and 3.39 eV below the conduction-band bottom. (+3/+2) lies 1.52 eV above the valence-band top and 3.30 eV below the conduction-band bottom. (+2/0) lies 2.01 eV above the valence-band top and 2.81 eV below the conduction-band bottom. It takes more than one electron at once, but there the charge +1 lies 0.06 eV higher, so near that a negative U isn't shown. (0/−2) lies 2.20 eV above the valence-band top and 2.62 eV below the conduction-band bottom. It takes more than one electron at once, but there the charge −1 lies 0.08 eV higher, so near that a negative U isn't shown. (−2/−3) lies 3.16 eV above the valence-band top and 1.66 eV below the conduction-band bottom. (−3/−4) lies 3.75 eV above the valence-band top and 1.07 eV below the conduction-band bottom.", "Counting from the valence-band top, the study from r²SCAN's energies, in HSE06's gap of 4.1 eV, has (+4/+3) at 0.58 eV; (+3/0) at 1.19 eV; (0/−2) at 2.24 eV; (−2/−3) at 3.06 eV; (−3/−4) at 3.23 eV. That puts (+4/+3) 3.48 eV, (+3/0) 2.87 eV, (0/−2) 1.82 eV, (−2/−3) 1.00 eV and (−3/−4) 0.83 eV below HSE06's conduction-band bottom. Not all of that study's levels are settled.", "At a charge of −2, it has 4 O at 1.95 to 2.02 Å, where Nb had 6 O at 1.75 to 2.21 Å (of which 2 O are now 2.47 Å away). At a charge of −3, with one unpaired electron and 59% of the atoms' spin on one Au, it has 6 O at 2.06 to 2.49 Å, where Nb had 6 O at 1.75 to 2.21 Å. At a charge of 0, it has 6 O at 1.94 to 2.02 Å, where Nb had 6 O at 1.75 to 2.21 Å. At a charge of −4, it has 2 O at 1.97 Å, where Nb had 5 O at 1.75 to 2.12 Å (of which 3 O are now 2.55 to 3.33 Å away), and lies 1.0 Å off the site, and one O atom has moved 0.9 Å away from the defect's site. At a charge of +2, with two unpaired electrons and 91% of the atoms' spin on three O and one Au, it has 6 O at 1.94 to 2.36 Å, where Nb had 6 O at 1.75 to 2.21 Å, and lies 0.3 Å off the site, and 2 O atoms have moved 0.8 to 1.0 Å off their sites, and two O have formed a bond of 1.26 Å.", "The defect's own relaxation in DD-RSH-CAM gained 0.81 eV at +4, 0.78 eV at +3, 0.67 eV at +2, 0.08 eV at +1, 0.06 eV at 0, 0.10 eV at −1, 0.18 eV at −2, 0.28 eV at −3 and 0.47 eV at −4.", "The following capture's numbers are only for information, and aren't settled, since one of its two states isn't counted as stable. At a charge of 0 the defect can capture an electron from the conduction-band bottom, which frees 2.54 eV. The atoms then move, by 1.8 amu^½ Å in mass-weighted distance, and give 1.30 eV to phonons, so the emission peaks at 1.24 eV. Of that relaxation, 0.32 eV is the correction for the cell's size, mostly for the ions' polarisation beyond it. The motion and its forces are only those within the cell. By the forces that set off that motion, the phonons' mean energy is 86 meV, and so the Huang–Rhys factor is 15. That makes the band 0.79 eV wide at half its height in the cold, and 0.81 eV at 300 K. The two states' parabolas cross 0.30 eV up, which is the classical barrier to capture without light. Any error in DD-RSH-CAM's gap passes into these energies. This capture is at the level (0/−1), 2.28 eV above the valence-band top and 2.54 eV below the conduction-band bottom. That isn't among the levels above, since the state at a charge of −1 misses being stable by 0.08 eV where it comes nearest. In that state, with one unpaired electron and 64% of the atoms' spin on one Au and one O, it has 6 O at 1.94 to 2.24 Å, where Nb had 6 O at 1.75 to 2.21 Å.", "Where Au has a partly filled d or f shell, its levels are less sure, since its starting structures and spins come from semilocal functionals, and a hybrid too can misplace such a shell.", "The search can miss holes that are trapped on separate anions, and the hybrid was given a further start for them only where its notes say so, on one choice of atoms. So a state with several holes may lie lower than any here, by some tenths of an eV or more, which would move or add levels on the valence band's side.", "At a charge of +3 or +2, some of the holes are in a bond between the host's own O atoms. In DD-RSH-CAM the lowest such bond that we found in the perfect crystal, calculated likewise, has its own level (+2/0) 1.52 eV above the valence-band top. To move two of the defect's holes into one far away would cost 0.56 eV at +3 and 0.99 eV at +2."]}, "run_times": ["HSE06 single point, with a search for lower states, in our DFT code, 2 runs (70 atoms): 276 to 1,102 s each on 8 vCPUs (AMD EPYC, Intel Xeon).", "HSE06 relaxation, with a search for lower states, in our DFT code, 12 runs (70 atoms): 216 to 2,459 s each on 8 vCPUs (AMD EPYC, Intel Xeon).", "HSE06 band edges of the host in our DFT code (14 atoms): 23 s on 16 vCPUs (AMD EPYC).", "HSE06 relaxation of the host's own cell in our DFT code (14 atoms): 71 s on 8 vCPUs (AMD EPYC).", "HSE06 band edges of the host in our DFT code (14 atoms): 105 s on 8 vCPUs (Intel Xeon).", "DD-RSH-CAM single point, with a search for lower states, in our DFT code, 2 runs (70 atoms): 458 to 823 s each on 8 vCPUs (AMD EPYC).", "DD-RSH-CAM relaxation, with a search for lower states, in our DFT code, 12 runs (70 atoms): 336 to 7,594 s each on 8 vCPUs (AMD EPYC, Intel Xeon).", "DD-RSH-CAM band edges of the host in our DFT code (14 atoms): 26 s on 16 vCPUs (AMD EPYC).", "DD-RSH-CAM relaxation of the host's own cell in our DFT code (14 atoms): 243 s on 8 vCPUs (Intel Xeon).", "DD-RSH-CAM band edges of the host in our DFT code (14 atoms): 176 s on 8 vCPUs (Intel Xeon).", "HSE06 single point of a reference in our DFT code, 2 runs (1 atoms): 15 to 20 s each on 8 vCPUs (AMD EPYC).", "r²SCAN single point, with a search for lower states, in our DFT code, 7 runs (70 atoms): 86 to 167 s each on 8 vCPUs (Intel Xeon).", "r²SCAN single point of a reference in our DFT code, 2 runs (1 atoms): 5 to 7 s each on 8 vCPUs (AMD EPYC, Intel Xeon).", "G₀W₀ of the host in our DFT code (14 atoms): 17 s on 16 vCPUs (AMD EPYC).", "G₀W₀ of a doped supercell in our DFT code, 4 runs (70 atoms): 47 to 85 s each on 16 vCPUs (AMD EPYC, Intel Xeon)."]}